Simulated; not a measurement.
{"formula": "K8At5Br3", "space_group": "R-3m", "property": "point defect", "of": {"defect": "interstitial H"}, "method": {"name": "r²SCAN+rVV10 supercell at one k-point, searched from several starting structures in PBEsol, corrected for its size, and set against HSE06's band edges", "program": "VASP 6.6.1, with our DFT code for the band edges and the permittivity, and pydefect 0.10.1 for the correction", "known_error": "Hydrogen's levels were 0.07 eV from measured ones on average in eight semiconductors, though in wide gaps it came out deep where a shallow state is also seen; formation energies were 0.5 eV off for Schottky and Frenkel pairs, nearly all in halides, and a like calculation of neutral oxygen vacancies was 0.8 eV off."}, "notes": ["Charges from +1 to −1 were calculated, in a supercell of 48 atoms whose images lie 9.8 Å apart. There, at one mean-value k-point, away from Γ, VASP relaxed eleven defect structures with PBEsol, and then, with r²SCAN+rVV10, the best at each charge that the defect held. A relaxation stops, often at its first step in the second functional, once it is predicted to gain under 4 meV more in the first or 8 meV in the second, and that gain is counted. One that runs out of steps may have up to 50 meV left. The size correction (after Kumagai and Oba) uses a static permittivity of 5.1.", "H₂ is taken as no richer than at 1000 K and 1 bar, and all else is at 0 K. Steam and hydrogen's other gaseous compounds are counted only as solids at 0 K, so in a crystal that hydrogen reduces easily the true formation energy is higher.", "Only its likeliest places were calculated, so a lower one may have been missed. Only the nearest neighbours are listed, so longer bonds may be left out. HSE06 often makes so wide a gap too narrow, by a few tenths of an eV or, in the widest, by over 2 eV, so levels may lie further from one edge or both than is given, and one just inside the true gap may be missed. The edges' error also passes into the formation energies of charged states, and of those with a shallow or localised carrier.", "The remaining notes are on the crystal's structure and ground state.", "Nearly all the compounds of At from which the hull is built are copies of like elements' compounds, so a missing competing phase is likelier than usual.", "Spin–orbit coupling, left out unless a result names it, is strong in At. In our r²SCAN tests it raised four astatides' formation energies by 0.2 eV per At atom, lowered KAtF₄'s by as much, and narrowed the astatides' gaps by up to 0.9 eV.", "The gap in r²SCAN+rVV10 is typically 20 to 30% too narrow, by our tests.", "With spin–orbit coupling a gap in r²SCAN+rVV10 is usually too narrow, so it needn't be nearer the real one than the gap without."], "caution": "Some of these results are doubtful; see the notes after them.", "structure": {"cell": {"a": 9.811, "c": 24.129}, "sites": [["K", "6c", 0, 0, 0.2579], ["K", "18h", 0.1609, 0.8391, 0.5891], ["At", "3a", 0, 0, 0], ["At", "3b", 0, 0, 0.5], ["At", "9d", 0.5, 0, 0.5], ["Br", "9e", 0.5, 0, 0]], "relaxed_in": "r²SCAN+rVV10", "starting_structure": "a guess, made by putting other elements into another crystal's structure, with its cell estimated from like compounds, by learned potentials and a fit to DFT's volumes"}, "values": {"host_band_gap_eV": 4.01, "stable_charges": [1, 0, -1], "transition_levels": [{"charges": "+1/0", "above_valence_band_eV": 1.95, "below_conduction_band_eV": 2.07}, {"charges": "0/-1", "above_valence_band_eV": 2.25, "below_conduction_band_eV": 1.77}], "formation_energy_with_fermi_level_at_valence_band_top_eV": {"+1": 0.76, "0": 2.71, "-1": 4.96}, "formation_energy_with_fermi_level_in_mid_gap_eV": 2.71, "growth_for_these_energies": {"favours_the_defect": "most", "chemical_potentials_from_elements_at_0_K_eV": {"H": -0.71}, "in_equilibrium_with": ["H₂ gas at 1000 K and 1 bar"]}, "unpaired_electrons": {"+1": 0, "0": 1, "-1": 0}, "capture_of_a_carrier": {"charge_before": 1, "captures": "electron", "zero_phonon_line_eV": 2.07, "relaxation_energy_eV": 1.91, "mean_phonon_energy_meV": null, "huang_rhys_factor": null, "classical_barrier_to_nonradiative_capture_eV": null, "emission_peak_if_radiative_eV": null, "emission_width_at_300_K_eV": null}}, "ground_state": {"method": "r²SCAN+rVV10", "program": "our DFT code", "energy_above_hull_meV_per_atom": 15, "magnetic_order": "none"}, "notes_on_the_results": {"notes": ["Aligned by the mean electrostatic potential, HSE06's valence-band top lies 0.32 eV below r²SCAN+rVV10's, and its conduction-band bottom 0.11 eV above r²SCAN+rVV10's, whose gap is 3.59 eV with the supercell's settings. These values leave out spin–orbit coupling, which narrows the ground state's gap by 0.81 eV. Unless it is said below, a deep level stays put while those edges move, so its depth changes by that edge's shift.", "At a charge of +1, it has 1 Br at 1.72 Å and 1 At at 2.03 Å. At a charge of 0, with one unpaired electron and 85% of the atoms' spin on one H and one At, it has 1 At at 2.49 Å and 3 K at 2.74 Å. At a charge of −1, it has 4 K at 2.57 Å.", "At a charge of +1 the defect can capture an electron from the conduction-band bottom, which frees 2.07 eV. The atoms then rearrange, by 12.7 amu^½ Å in mass-weighted distance, and give 1.91 eV to phonons, so the emission peaks at 0.16 eV. Of that relaxation, 0.08 eV is the correction for the cell's size, mostly for the ions' polarisation beyond it. The motion and its forces are only those within the cell. An atom moves by 1.5 Å or more, so that distance is too long if a like site lies nearer. By the forces that set off that motion, the phonons' mean energy is 12 meV, and so the Huang–Rhys factor is 165. That makes the band 0.35 eV wide at half its height in the cold, and 0.75 eV at 300 K. The two states' parabolas cross 0.00 eV up, which is the classical barrier to capture without light. Any error in HSE06's gap passes into these energies. One pair of parabolas doesn't describe so long a move, so the phonons' energy, the Huang–Rhys factor and the barrier can't be trusted. By these energies so much of what the capture frees goes to phonons that it would hardly give light, so its peak and width are only for information. In our tests in GaN, this method's emission peaks were 0.15 to 0.9 eV too low."]}, "run_times": {"this_property": ["Our DFT code, r²SCAN single point, 2 runs (16 atoms): 23 s (16 k-points) and 52 s (4×4×4 k-mesh) on 4 vCPUs (Intel Xeon).", "Our DFT code, r²SCAN single point with band energies (16 atoms, 16 k-points, bands at 26 k-points): 18 s on 16 vCPUs (Intel Xeon).", "Our DFT code, r²SCAN single point with band energies, 2 runs (16 atoms): 22 s (16 k-points, bands at 3 k-points) and 43 s (3×3×3 k-mesh, bands at 4 k-points) on 4 vCPUs (Intel Xeon).", "Our DFT code, HSE06 single point (16 atoms, 2×2×2 k-mesh): 39 s on 16 vCPUs (AMD EPYC).", "Our DFT code, r²SCAN DFPT Γ-point phonons, permittivity and Born charges with their ground state (16 atoms, 16 k-points, 144-point k-mesh for the field's response in a reduced basis): 12 min on 16 vCPUs (Intel Xeon).", "pydefect, finite-size charge corrections, 12 runs: 2 to 3 s each on 4 vCPUs (Intel Xeon), summing to 26 s.", "Its runs, timed or not, include those on the perfect crystal, and any on an element, but not those behind its hull of competing phases."]}}